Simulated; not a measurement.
{"formula": "Sr2UAmO6", "space_group": "P2_1/c", "property": "refractive index and optical absorption", "method": {"name": "r²SCAN+U by independent particles, moved to HSE06's gap, without excitons, local fields, phonons or spin–orbit coupling", "program": "dft", "known_error": "In our test on PbTe, whose gap spin–orbit coupling nearly closes, this method falsely made it a solar cell of 28% efficiency."}, "notes": ["Spin–orbit coupling, which is left out, splits a partly filled f shell, and may change the gap and this spectrum markedly.", "The onsets share the error of HSE06's gap. We have no test on such magnets, and in our tests on four magnetic dioxides of actinides HSE06 missed the measured gap by 0.3 eV on average.", "The remaining notes are on the crystal's structure and ground state.", "Nearly all the compounds of Am from which the hull is built are copies of like elements' compounds, so a missing competing phase is likelier than usual.", "A partly filled 5f shell has several states in r²SCAN, and a calculation can end in one that is up to 0.1 eV per atom above the lowest, with another gap and another ranking of the magnetic orders. In our tests against measurement, r²SCAN bound trivalent americium too weakly, by about 0.8 eV for each Am atom, and tetravalent by 0.4. So it can make americium divalent where it really isn't.", "The ground state's moments on uranium and americium are the spins alone, without the orbital moments that spin–orbit coupling brings. The real moments on uranium and americium, and their order, may be quite different, or they may vanish.", "r²SCAN puts the filled 5f levels of americium too high and the empty ones too low, so the real gap may be much wider than r²SCAN's, as it was by 1.5 to 2 eV in our tests of three dioxides.", "The ground state's two gaps alone don't show whether spin–orbit coupling has inverted the bands.", "With spin–orbit coupling a gap in r²SCAN+U is usually too narrow, unless the bands are inverted, so it needn't be nearer the real one than the gap without.", "r²SCAN+U can choose the wrong magnetic order, or give one to a crystal that really has none."], "caution": "Some of these results are doubtful; see the notes after them.", "structure": {"cell": {"a": 6.02, "b": 6.167, "c": 10.484, "beta": 125.22}, "sites": [["Sr", "4e", 0.2648, 0.0465, 0.7519], ["U", "2a", 0, 0, 0], ["Am", "2d", 0.5, 0, 0.5], ["O", "4e", 0.1306, 0.0502, 0.2397], ["O", "4e", 0.2564, 0.7138, 0.0652], ["O", "4e", 0.3397, 0.1924, 0.0527]], "relaxed_in": "r²SCAN+U (U = 1 eV on uranium)", "starting_structure": "a guess, made by putting other elements into another crystal's structure, with its cell estimated from like compounds, by learned potentials and a fit to DFT's volumes"}, "values": {"refractive_index_at_long_wavelengths": 1.99, "electronic_permittivity": 3.95, "refractive_index_at_589_nm": 2.04, "refractive_index_at_589_nm_by_polarisation": {"at 23° from c": 2.03, "along b": 2.05, "at 12° from a": 2.05}, "birefringence_at_long_wavelengths": 0.025, "birefringence_at_589_nm": 0.026, "abbe_number": 20, "onset_of_direct_absorption_at_1_per_μm_eV": 3.02, "onset_above_band_gap_eV": 0.13, "onset_of_direct_absorption_at_10_per_μm_eV": 3.11, "direct_absorption_at_589_nm_per_μm": 0, "efficiency_of_an_ideal_solar_cell_0.5_μm_thick_by_direct_absorption_percent": 3.0}, "ground_state": {"method": "r²SCAN+U", "program": "dft", "energy_above_hull_meV_per_atom": 0, "magnetic_order": "ferromagnetic"}, "notes_on_the_results": {"notes": ["Spin–orbit coupling takes much of r²SCAN+U's gap, so this spectrum, which lacks it, may be far from the real one.", "Every transition is moved up by 2.33 eV, which makes the least direct gap 2.89 eV, as in HSE06. That is also its band gap.", "The transition across r²SCAN+U's least direct gap, at Γ, is forbidden or nearly so: its Kane energy 2|p|²/m is under 0.01 eV. No transition at that point up to 3.0 eV higher has a mean Kane energy of 1 eV.", "The polarisations' onsets lie close together: their spread, from where one reaches 1 per μm to where all do, is 0.01 eV.", "Up to 10 eV, the mean ε₂, smoothed by 0.1 eV, has peaks of 0.85 at 3.1 eV, 2.6 at 4.6 eV and 4.0 at 7.6 eV.", "Sunlight (AM1.5G) offers 2.5 mA/cm² above the band gap of 2.89 eV, of which a film 500 nm thick on a mirror, with no reflection at its front, absorbs 1.3. With only the radiative loss of a perfect absorber with that gap, a film's efficiency would be 3.0%. That is as uncertain as the absorption near the edge.", "The shift exceeds the gap that it corrects, so the strength of the absorption near the edge is uncertain. Where that absorption is strong, the index is uncertain too, even at long wavelengths. In a magnet one shift for all transitions is crude, and those within an ion's own shell, which colour many such crystals, are missing. With uranium and Am, spin–orbit coupling could lower the edge by anything from almost nothing to about 1.2 eV, and no value from this spectrum is corrected for that. If p, d or f levels of uranium and Am form a band edge, spin–orbit coupling mixes them, which can brighten a weak or forbidden transition, though not one that parity forbids. r²SCAN+U misplaces the f levels of uranium and Am, so the transitions from or to them are unreliable."]}, "run_times": {"this_property": ["HSE06 single point with band energies, 2 runs (20 atoms, 24 k-points, bands at 4 k-points, spin-polarised): 7.2 to 9.7 min each on 16 vCPUs (Intel Xeon).", "PBEsol+U single point, with its SCF unconverged (20 atoms, 8 k-points, spin-polarised): 55 s on 4 vCPUs (Intel Xeon).", "PBEsol+U single point, 2 runs (20 atoms, 8 k-points, spin-polarised): 32 s to 1.8 min each on 4 vCPUs (Intel Xeon).", "PBEsol+U search for the lowest filling of the orbitals (20 atoms, 8 k-points, spin-polarised, light settings): 3.3 min on 4 vCPUs (Intel Xeon).", "r²SCAN+U single point with independent-particle optics, 2 runs (20 atoms, 120 k-points, spin-polarised): 2.4 min (1 k-point for the optics, 95 empty bands) and 41 min (134 empty bands, k·p interpolation between the k-points) on 16 vCPUs (Intel Xeon).", "Together these used 16 vCPU-hours."]}}